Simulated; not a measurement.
{"formula": "C2H6MnO6", "space_group": "P2_1/c", "property": "refractive index and optical absorption", "method": {"name": "r²SCAN+U+rVV10 by independent particles, moved to HSE06's gap, without excitons, local fields, phonons or spin–orbit coupling", "program": "dft", "known_error": "We have no test on magnets, and in our tests on 54 other crystals with direct gaps over 1.2 eV, it missed the refractive index measured below the gap by 3% on average."}, "notes": ["In a magnet one shift for all transitions is crude, and those within an ion's own shell, which colour many such crystals, are missing.", "The onsets share the error of HSE06's gap. We have no test on such salts of divalent manganese, and in our tests on ten ionic halides without moments, to which it gave 4 to 6 eV, HSE06 was 1.1 to 2.6 eV narrower than the measured band gap.", "Coordinates of k are in the reciprocal axes of the conventional cell.", "The remaining notes are on the crystal's structure and ground state.", "In our tests on oxides of divalent Mn or Ni, the gap in r²SCAN with a U was mostly too narrow, by up to 1.8 eV.", "r²SCAN+U+rVV10 can choose the wrong magnetic order, or give one to a crystal that really has none."], "values": {"refractive_index_at_long_wavelengths": 1.55, "electronic_permittivity": 2.39, "refractive_index_at_589_nm": 1.56, "refractive_index_at_589_nm_by_polarisation": {"along b": 1.53, "at 43° from c": 1.53, "at 35° from a": 1.61}, "birefringence_at_long_wavelengths": 0.078, "birefringence_at_589_nm": 0.083, "abbe_number": 54, "onset_of_direct_absorption_at_1_per_μm_eV": 5.12, "onset_above_band_gap_eV": 0.06, "onset_of_direct_absorption_at_10_per_μm_eV": 6.86, "direct_absorption_at_589_nm_per_μm": 0, "efficiency_of_an_ideal_solar_cell_0.5_μm_thick_by_direct_absorption_percent": 0.0}, "structure": {"cell": {"a": 8.724, "b": 7.045, "c": 9.565, "beta": 98}, "sites": [["Mn", "2a", 0, 0, 0], ["Mn", "2d", 0.5, 0, 0.5], ["H", "4e", 0.0441, 0.1516, 0.2777], ["H", "4e", 0.1658, 0.0424, 0.624], ["H", "4e", 0.2086, 0.1027, 0.2347], ["H", "4e", 0.262, 0.6282, 0.4496], ["H", "4e", 0.2988, 0.088, 0.9815], ["H", "4e", 0.4031, 0.7572, 0.7494], ["C", "4e", 0.1658, 0.5974, 0.0726], ["C", "4e", 0.481, 0.1902, 0.2083], ["O", "4e", 0.0566, 0.7092, 0.0867], ["O", "4e", 0.0999, 0.1253, 0.1971], ["O", "4e", 0.2262, 0.002, 0.9249], ["O", "4e", 0.2759, 0.6361, 0.0041], ["O", "4e", 0.4111, 0.088, 0.2866], ["O", "4e", 0.4261, 0.2624, 0.5845]], "relaxed_in": "r²SCAN+U+rVV10 (U = 1.7 eV on Mn)", "starting_structure": "a measured one from the Crystallography Open Database"}, "ground_state": {"method": "r²SCAN+U+rVV10", "program": "dft", "energy_above_hull_meV_per_atom": 89, "magnetic_order": "antiferromagnetic"}, "notes_on_the_results": {"notes": ["Every transition is moved up by 1.25 eV, which makes the least direct gap 5.07 eV, as in HSE06. That is also its band gap, to within 0.02 eV.", "The transition across r²SCAN+U+rVV10's least direct gap, at the zone-boundary point k = (0, 0.5, 0), is weak: its Kane energy 2|p|²/m is 0.03 eV, as a mean over polarisations. That is summed over the 2 transitions within about 0.03 eV of the lowest. The first transition at that point whose mean Kane energy is 1 eV or more lies 2.99 eV higher.", "The polarisations' onsets lie close together: their spread, from where one reaches 1 per μm to where all do, is 0.02 eV.", "Up to 12 eV, the mean ε₂, smoothed by 0.1 eV, has peaks of 0.24 at 5.4 eV, 2.1 at 8.2 eV, 1.5 at 9.6 eV and 1.7 at 11.6 eV."]}, "run_times": {"this_property": ["HSE06 single point with band energies (60 atoms, 12 k-points, bands at 6 k-points, spin-polarised): 78 s on 16 vCPUs (AMD EPYC).", "r²SCAN+U+rVV10 single point with independent-particle optics (60 atoms, 72 k-points, 36-point k-mesh for the optics, 293 bands, k·p interpolation between the k-points, spin-polarised): 3.0 min on 16 vCPUs (AMD EPYC).", "r²SCAN+U+rVV10 single point with independent-particle optics (60 atoms, 72 k-points, 1 k-point for the optics, 110 empty bands, spin-polarised): 2.6 min on 16 vCPUs (AMD EPYC).", "Together these used 1.8 vCPU-hours."]}}